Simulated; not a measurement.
{"formula": "Ti2Ga3Al", "space_group": "Cmmm", "property": "Bader charges", "method": {"name": "r²SCAN, with Bader's analysis of the density", "program": "our DFT code", "known_error": "In our tests on over 100 crystals, our DFT code's and VASP's mean charges of an element differed by 0.01 e in the median, and by about 0.3 e at most, in perchlorates, where our DFT code's match a calculation with all the electrons."}, "notes": ["Sites are numbered by element in the order of the structure's list, and are given only where an element's atoms differ by 0.05 e or more.", "A Bader charge is not an oxidation state: in a salt it's usually smaller, and in an alloy it also counts how the atoms share the space.", "Our own script averages the atoms' charges, and gives any maximum of the density on a bond between two like atoms of a non-metal or metalloid to those atoms.", "Electrons between the atoms, as in an electride, count as an atom's unless the density has a maximum there."], "structure": {"cell": {"a": 3.826, "b": 12.141, "c": 3.978}, "sites": [["Ti", "4i", 0, 0.3456, 0], ["Ga", "2a", 0, 0, 0], ["Ga", "4j", 0, 0.1746, 0.5], ["Al", "2c", 0.5, 0, 0.5]], "relaxed_in": "r²SCAN", "starting_structure": "a calculated one from the Alexandria database"}, "values": {"mean_charges_e": {"Ti": 1.07, "Ga": -0.83, "Al": 0.34}, "charges_of_unlike_sites_e": {"Ga1": -0.9, "Ga2": -0.79}, "mean_basin_volumes_Å3": {"Ti": 11.6, "Ga": 18.6, "Al": 13.6}}, "ground_state": {"method": "r²SCAN", "program": "our DFT code", "energy_above_hull_meV_per_atom": 5, "magnetic_order": "none"}, "run_times": {"this_property": ["Our DFT code, r²SCAN single point with Bader charges (6 atoms, 972 k-points): 24 s on 4 vCPUs (AMD EPYC)."]}}